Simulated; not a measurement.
{"material": "amorphous Bi₆₈Si₃₂ oxide", "family": "optical oxide films and glasses", "design": {"base": "Bi", "second": "Si", "second_percent": 32, "third": null, "third_percent": 0, "fourth": null, "fourth_percent": 0}, "nominal_atomic_percent": {"Bi": 25.56, "O": 62.41, "Si": 12.03}, "method": "One cell of this glass, which learned potentials quenched from the melt and DFT then relaxed. One cell's values scatter about the glass's. Springs kept the hot anions from pairing. So fast a quench leaves more disorder than a real glass has, and the composition may really crystallise or unmix. VASP then calculated the cells in r²SCAN+rVV10 at one k-point, without spin. A cell counts as relaxed if no force is over 0.15 eV/Å. A learned potential proposes how the ions follow a strain or a field, and directions in which it slides are pinned. That can leave one cell's modulus a fifth too high. The moduli are Voigt's averages, an upper bound. Neighbours are counted within 1.32 times the cation's usual distance to its three nearest anions, and their means are over the cations. The mean bond length averages each kind of bond's median. The formation energy is from the elements' crystals and molecules, whose runs had their own cutoff and k-meshes, with no correction. The electrons' responses are plain r²SCAN's. The spectrum is of independent electrons on a finer mesh, with the empty bands raised by HSE06's shift. Tauc's line is fitted where α is 30,000 to 200,000 per cm, and no gap is given where it ends well below the cells' lowest transitions. The index is at 633 nm, from ε∞ in a finite field, with that spectrum's dispersion.", "check_against_measurements": {"summary": "Against measurements on dense films and bulk glasses of oxides and oxynitrides, this method's mean error, and its root-mean-square error in a change, were: density 1% low and 5% (45 cases); Young's modulus 18% low and 21% (29 cases); index 1% high and 3% (34 cases); dielectric constant κ 3% low and 37% (76 cases); Tauc gap 13% low and 23% (31 cases, and 1 with no value). Over amorphous materials of all sorts, they were 1% high and 2% for 50 bond lengths, and 1% high and 13% for 53 coordination numbers. No formation energy or thermal conductivity was compared.", "properties": {"density": {"bar": "met", "least_change_taken_as_resolved": "12%"}, "Young's modulus": {"bar": "missed, with an error in a change of 21% (23% among films), against a bar of 11% and 64% for predicting no change", "least_change_taken_as_resolved": "26%"}, "refractive index": {"bar": "missed, with an error in a change of 4.1% among films, against a bar of 3.5% and 19% for predicting no change", "least_change_taken_as_resolved": "7%"}, "dielectric constant κ": {"bar": "missed, with an error in a change of 37% (45% among films), against a bar of 15% and 90% for predicting no change", "least_change_taken_as_resolved": "57%"}, "Tauc gap": {"bar": "missed, with an error in a change of 23%, against a bar of 9% and 39% for predicting no change", "least_change_taken_as_resolved": "26%"}, "mean bond length": {"bar": "missed, with an error in a change of 2.7% among films, against a bar of 2% and 22% for predicting no change", "least_change_taken_as_resolved": "4%"}, "mean coordination number": {"bar": "missed, with an error in a change of 13% (15% among films), against a bar of 10% and 69% for predicting no change", "least_change_taken_as_resolved": "17%"}}}, "atoms_in_the_cell": {"Bi": 26, "O": 63, "Si": 12}, "density_g_per_cm3": 6.756, "youngs_modulus_gpa": 43.086, "mean_coordination": 4.579, "mean_bond_length_angstrom": 2.097, "formation_energy_ev_per_atom": -1.899, "bulk_modulus_gpa": 31.522, "shear_modulus_gpa": 16.934, "hse06_gap_between_levels_at_gamma_ev": 3.708, "failures": ["It gave no response to a field. The electrons didn't reach self-consistency."], "structure_from_the_learned_potential": {"cubic_cell_side_angstrom": 11.976, "positions_angstrom": {"Bi": [[0.017, 5.494, 5.627], [1.346, 2.725, 8.418], [8.675, 10.402, 2.623], [9.47, 1.268, 8.895], [2.445, 0.531, 5.663], [2.976, 7.712, 4.424], [11.482, 6.456, 9.728], [6.362, 7.897, 6.239], [9.735, 3.775, 11.599], [6.485, 7.925, 9.872], [8.479, 4.633, 3.441], [6.28, 2.887, 5.438], [4.31, 7.434, 0.528], [4.141, 3.571, 2.771], [8.669, 11.502, 5.922], [3.212, 6.902, 8.598], [5.913, 11.404, 8.158], [1.787, 4.271, 11.708], [0.078, 0.393, 11.23], [2.228, 10.435, 2.077], [2.431, 10.288, 10.204], [5.561, 10.975, 11.78], [4.761, 2.344, 10.612], [8.967, 10.536, 11.144], [9.398, 7.429, 0.646], [7.386, 4.43, 8.63]], "O": [[1.238, 6.063, 3.812], [5.808, 8.883, 11.843], [2.737, 2.855, 10.02], [9.632, 8.521, 3.365], [2.316, 0.953, 7.68], [3.431, 2.272, 0.888], [1.339, 7.626, 1.635], [10.53, 6.309, 7.59], [9.305, 8.088, 5.971], [6.859, 9.801, 7.203], [11.548, 10.492, 9.798], [5.897, 4.801, 6.573], [8.623, 3.618, 5.368], [5.791, 3.102, 8.962], [11.832, 1.637, 9.487], [7.722, 0.668, 7.421], [4.909, 11.032, 3.209], [4.987, 7.572, 7.772], [6.988, 11.207, 10.021], [11.378, 7.685, 11.736], [4.505, 6.884, 10.304], [0.351, 4.531, 10.115], [9.746, 9.522, 0.994], [0.861, 2.486, 0.504], [2.94, 5.567, 1.896], [8.433, 8.256, 11.003], [6.094, 6.274, 0.849], [0.626, 9.936, 0.753], [4.275, 6.278, 5.144], [5.101, 1.686, 3.524], [0.386, 5.197, 1.245], [2.185, 10.409, 5.824], [7.949, 4.452, 0.596], [9.833, 1.225, 5.297], [7.997, 6.532, 4.202], [3.264, 5.054, 7.335], [8.595, 3.124, 9.995], [6.957, 9.282, 3.208], [9.969, 2.767, 7.493], [11.266, 3.529, 5.306], [4.404, 8.586, 2.491], [4.527, 0.226, 5.629], [4.887, 9.014, 4.94], [7.955, 7.046, 7.976], [6.922, 5.635, 10.379], [3.337, 10.385, 0.361], [6.959, 0.158, 4.571], [1.83, 8.293, 11.007], [2.145, 2.716, 3.017], [1.835, 7.829, 6.282], [0.13, 9.628, 7.285], [4.502, 10.397, 9.864], [9.822, 5.729, 10.764], [1.533, 0.396, 1.79], [10.49, 6.233, 4.438], [10.081, 0.652, 11.592], [10.147, 11.324, 7.703], [9.984, 8.756, 8.458], [2.546, 9.232, 8.29], [5.379, 3.934, 11.84], [4.092, 3.618, 5.187], [6.534, 4.026, 3.691], [7.636, 11.024, 0.783]], "Si": [[10.969, 10.09, 8.347], [1.993, 1.929, 1.607], [5.383, 9.454, 3.431], [1.673, 9.333, 6.921], [0.766, 8.392, 0.28], [9.426, 7.522, 7.514], [9.356, 7.414, 4.469], [4.317, 4.958, 6.12], [5.394, 0.267, 4.22], [9.949, 2.735, 5.862], [1.404, 6.028, 2.179], [6.567, 5.045, 11.896]]}}, "structure_relaxed_by_dft": {"cubic_cell_side_angstrom": 11.855, "positions_angstrom": {"Bi": [[0.076, 5.406, 5.61], [1.255, 2.719, 8.307], [8.634, 10.377, 2.608], [9.346, 1.245, 8.86], [2.382, 0.552, 5.533], [2.937, 7.643, 4.363], [11.4, 6.429, 9.633], [6.311, 7.775, 6.13], [9.717, 3.726, 11.522], [6.369, 7.859, 9.731], [8.46, 4.585, 3.384], [6.278, 2.82, 5.409], [4.217, 7.368, 0.512], [4.162, 3.588, 2.737], [8.55, 11.299, 5.895], [3.11, 6.834, 8.491], [5.81, 11.307, 8.055], [1.834, 4.212, 11.572], [0.107, 0.435, 11.228], [2.203, 10.301, 2.115], [2.372, 10.217, 10.087], [5.492, 10.885, 11.69], [4.741, 2.281, 10.465], [8.878, 10.461, 11.017], [9.219, 7.328, 0.613], [7.381, 4.413, 8.528]], "O": [[1.25, 5.993, 3.771], [5.78, 8.792, 11.749], [2.69, 2.79, 9.897], [9.662, 8.532, 3.391], [2.244, 0.917, 7.571], [3.355, 2.302, 0.861], [1.296, 7.599, 1.642], [10.429, 6.173, 7.513], [9.205, 7.999, 5.936], [6.836, 9.703, 7.12], [11.487, 10.347, 9.726], [5.865, 4.757, 6.528], [8.562, 3.584, 5.349], [5.756, 3.064, 8.821], [11.672, 1.618, 9.434], [7.6, 0.698, 7.324], [4.846, 10.902, 3.106], [4.903, 7.484, 7.659], [6.903, 11.186, 9.917], [11.212, 7.626, 11.625], [4.423, 6.758, 10.186], [0.363, 4.464, 9.974], [9.622, 9.43, 0.974], [0.806, 2.468, 0.542], [2.903, 5.539, 1.806], [8.333, 8.207, 10.823], [6.0, 6.203, 0.885], [0.585, 9.898, 0.742], [4.266, 6.194, 5.053], [5.045, 1.664, 3.373], [0.344, 5.164, 1.194], [2.143, 10.264, 5.655], [7.912, 4.446, 0.651], [9.735, 1.161, 5.271], [7.944, 6.524, 4.075], [3.182, 4.983, 7.229], [8.501, 3.078, 9.957], [6.937, 9.194, 3.213], [9.917, 2.737, 7.454], [11.209, 3.432, 5.242], [4.373, 8.439, 2.499], [4.479, 0.242, 5.521], [4.843, 8.958, 4.915], [7.855, 6.917, 7.906], [6.859, 5.601, 10.29], [3.288, 10.228, 0.371], [6.901, 0.152, 4.466], [1.762, 8.206, 10.873], [2.124, 2.769, 3.042], [1.762, 7.699, 6.236], [0.091, 9.562, 7.158], [4.465, 10.264, 9.75], [9.716, 5.687, 10.655], [1.528, 0.415, 1.886], [10.406, 6.146, 4.407], [9.966, 0.691, 11.574], [9.953, 11.148, 7.701], [9.926, 8.581, 8.43], [2.505, 9.169, 8.171], [5.361, 3.847, 11.736], [4.082, 3.538, 5.133], [6.502, 3.968, 3.638], [7.55, 10.989, 0.785]], "Si": [[10.859, 9.951, 8.297], [1.956, 1.952, 1.658], [5.357, 9.347, 3.399], [1.627, 9.236, 6.801], [0.71, 8.349, 0.278], [9.333, 7.392, 7.456], [9.316, 7.37, 4.413], [4.285, 4.887, 6.053], [5.337, 0.273, 4.105], [9.881, 2.672, 5.821], [1.364, 5.979, 2.137], [6.515, 4.995, 11.803]]}}, "run_times": ["melt and quench on the learned potential PET-MAD-S 1.6 (with VASP's single points, to correct its pressure), 6 runs (96 to 101 atoms): 6,877 to 7,739 s each on 4 vCPUs (AMD EPYC).", "r²SCAN+rVV10 relaxation in VASP, 6 runs (96 to 101 atoms): 520 to 1,922 s each on 16 vCPUs (AMD EPYC, Intel Xeon).", "r²SCAN response to a field in VASP, 3 runs (96 to 101 atoms): 2,702 to 3,757 s each on 16 vCPUs (AMD EPYC, Intel Xeon).", "a step, with no result, 3 runs: 2,482 to 4,158 s each on 16 vCPUs (AMD EPYC).", "r²SCAN+rVV10 elastic constants in VASP, 5 runs (96 to 101 atoms): 689 to 1,925 s each on 16 vCPUs (AMD EPYC, Intel Xeon).", "HSE06 levels in VASP, 4 runs (96 to 101 atoms): 175 to 330 s each on 16 vCPUs (AMD EPYC).", "r²SCAN optical spectrum in VASP, 4 runs (96 to 101 atoms): 396 to 922 s each on 16 vCPUs (AMD EPYC, Intel Xeon).", "r²SCAN response to a field in VASP, with no result: 6,081 s on 16 vCPUs (AMD EPYC).", "r²SCAN+rVV10 elastic constants in VASP, with no result: 1,148 s on 16 vCPUs (AMD EPYC)."]}